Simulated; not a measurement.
{"formula": "LiInPu2Cl8", "space_group": "P2/m", "property": "effective masses", "method": {"name": "r²SCAN+rVV10 without spin–orbit coupling or phonons, as the bare bands' conductivity masses, averaged over each edge's carriers at 300 K", "program": "The DFT code and BoltzTraP2 26.3.1"}, "notes": ["A carrier's mass is the harmonic mean over directions.", "The distance to the next band is the least at one k-point, among the states within 0.1 eV of the edge.", "The moments are held in their order, which a real crystal may have lost at 300 K. Another order, even of nearly the same energy, can halve or double a heavy mass.", "Values are capped at 50 mₑ. A heavier mass is only rough, and the interpolation's noise can make it far too light.", "In reality an actinide's 5f bands are much changed by spin–orbit coupling and by correlation, which are left out, so the figures for any edge that is made of them are only a rough guide.", "Coordinates of k are in the reciprocal axes of the conventional cell.", "The remaining notes are on the crystal's structure and ground state.", "A partly filled 5f shell has several states in r²SCAN, and a calculation can end in one that is up to 0.1 eV per atom above the lowest, with another gap and another ranking of the magnetic orders.", "r²SCAN puts the filled 5f levels of plutonium too high and the empty ones too low, so the real gap may be much wider than r²SCAN's, as it was by 1.5 to 2 eV in our tests of three dioxides.", "With spin–orbit coupling a gap in r²SCAN+rVV10 is usually too narrow, so it needn't be nearer the real one than the gap without.", "r²SCAN+rVV10 can choose the wrong magnetic order, or give one to a crystal that really has none."], "caution": "Some of these results are doubtful; see the notes after them.", "structure": {"cell": {"a": 6.342, "b": 8.57, "c": 6.401, "beta": 94.41}, "sites": [["Li", "1a", 0, 0, 0], ["In", "1b", 0, 0.5, 0], ["Pu", "2l", 0.5, 0.2406, 0.5], ["Cl", "2m", 0.2648, 0, 0.6499], ["Cl", "2n", 0.2721, 0.5, 0.6165], ["Cl", "4o", 0.2466, 0.2123, 0.1496]], "relaxed_in": "r²SCAN+rVV10", "starting_structure": "a calculated one from the Alexandria database"}, "values": {"electron_mass_mₑ": "over 50", "electron_masses_by_direction_mₑ": {"along b": 38, "at 10° from [10−1]": "over 50", "at 9° from [101]": "over 50"}, "electron_density_of_states_mass_mₑ": 21, "effective_density_of_conduction_states_at_300_K_per_cm3": 2.4e+21, "conduction_bottom_at": "zone-boundary point k = (0.5, 0, −0.5)", "distance_to_the_next_conduction_band_of_its_spin_eV": 0.15, "hole_mass_mₑ": 9.5, "hole_masses_by_direction_mₑ": {"along b": 6.9, "at 9° from [101]": 10, "at 10° from [10−1]": 14}, "hole_density_of_states_mass_mₑ": 6.8, "effective_density_of_valence_states_at_300_K_per_cm3": 4.5e+20, "valence_top_at": "near k = (0.28, 0.5, −0.22)", "distance_to_the_next_valence_band_of_its_spin_eV": 0.01}, "ground_state": {"method": "r²SCAN+rVV10", "program": "dft", "energy_above_hull_meV_per_atom": 103, "magnetic_order": "antiferromagnetic"}, "notes_on_the_results": {"notes": ["Electrons, whose edge lies at the zone-boundary point k = (0.5, 0, −0.5): 38.2 mₑ along b, 54 at 10° from [10−1] and 360 at 9° from [101], with a harmonic mean of 63. Their density-of-states mass, with all bands and valleys, is 21.2 mₑ. At the edge's own wavevector, the next band of its spin lies 0.25 eV higher. Among the states within 0.1 eV of the edge, that vertical distance falls to about 0.15 eV.", "The gap of these bands, 1.01 eV, is well under HSE06's, 2.49, so their edges may be other states than the real ones, or have other shapes.", "The remaining notes are on the crystal's structure and ground state.", "The ground state's moments on plutonium are the spins alone, without the orbital moments that spin–orbit coupling brings. The real moments on plutonium, and their order, may be quite different, or they may vanish."], "on_the_method": {"known_error": "We have no test on magnets or on bands as narrow as its electrons' and holes', whose masses depend strongly on the functional, and whose real carriers often hop as small polarons."}}, "run_times": {"this_property": ["r²SCAN+rVV10 single point with band energies, 6 runs (12 atoms, 108 k-points, spin-polarised): from 73 s (bands at 52 k-points) to 4.0 min (bands at 320 k-points) on 16 vCPUs, summing to 15 min.", "BoltzTraP2, band interpolation and Boltzmann transport (12 atoms, 12 bands, 301 irreducible k-points): 8 s on 4 vCPUs (Intel Xeon).", "Together these used 4.0 vCPU-hours."]}}